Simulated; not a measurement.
{"formula": "C14H13N3O3S", "space_group": "P2_1", "property": "refractive index and optical absorption", "method": {"name": "r²SCAN+rVV10 by independent particles, moved to HSE06's gap, without excitons, local fields, phonons or spin–orbit coupling", "program": "dft", "known_error": "In our tests on three crystals of molecules or rare-gas atoms the refractive index was 6 to 9% too high, partly because their relaxed cells are denser than the measured ones."}, "notes": ["Local fields, which are strong in a molecule or a molecular ion, would lower the index most along its bonds, and can halve the birefringence, though they hardly changed a carbonate's.", "The onsets rest on HSE06's gap, which is too narrow in such crystals, and leave out excitons, which lower a real edge and so take back much of that error, or reverse it. In our two tests, that gap lay 0.3 and 0.4 eV above the measured edge of absorption.", "Coordinates of k are in the reciprocal axes of the conventional cell.", "The remaining notes are on the crystal's structure and ground state.", "In a crystal of molecules, the gap in r²SCAN+rVV10 was typically 35 to 45% narrower than by G₀W₀ in our tests."], "structure": {"cell": {"a": 10.815, "b": 5.665, "c": 11.898, "beta": 116.91}, "sites": [["C", "2a", 0.064, -0.0335, 0.1266], ["C", "2a", 0.0645, 0.1435, 0.2079], ["C", "2a", 0.1119, 0.1651, 0.6431], ["C", "2a", 0.1282, 0.1222, 0.5353], ["C", "2a", 0.1676, 0.3146, 0.2505], ["C", "2a", 0.1676, 0.9605, 0.0879], ["C", "2a", 0.1742, 0.0201, 0.7488], ["C", "2a", 0.207, 0.9317, 0.5294], ["C", "2a", 0.2501, 0.8317, 0.7402], ["C", "2a", 0.2701, 0.1328, 0.1285], ["C", "2a", 0.2705, 0.3112, 0.2102], ["C", "2a", 0.2667, 0.7843, 0.6333], ["C", "2a", 0.3538, 0.5686, 0.6523], ["C", "2a", 0.3759, 0.5, 0.2488], ["H", "2a", 0.0182, 0.3358, 0.9075], ["H", "2a", 0.0181, 0.6494, 0.7645], ["H", "2a", 0.0528, 0.3168, 0.6462], ["H", "2a", 0.0802, 0.2416, 0.4559], ["H", "2a", 0.1688, 0.821, 0.0259], ["H", "2a", 0.1662, 0.454, 0.3125], ["H", "2a", 0.1661, 0.0589, 0.8343], ["H", "2a", 0.2215, 0.9001, 0.4462], ["H", "2a", 0.3504, 0.1259, 0.098], ["H", "2a", 0.3911, 0.4822, 0.0858], ["H", "2a", 0.3856, 0.5605, 0.4229], ["H", "2a", 0.4867, 0.7467, 0.3803], ["H", "2a", 0.4978, 0.6937, 0.1918], ["O", "2a", 0.256, 0.4841, 0.8907], ["O", "2a", 0.3832, 0.4886, 0.5697], ["O", "2a", 0.4634, 0.7273, 0.9587], ["N", "2a", 0.396, 0.4689, 0.7662], ["N", "2a", 0.4146, 0.6137, 0.3563], ["N", "2a", 0.4291, 0.5554, 0.1726], ["S", "2a", 0.3468, 0.6187, 0.8548]], "relaxed_in": "r²SCAN+rVV10", "starting_structure": "a measured one from the Crystallography Open Database"}, "values": {"refractive_index_at_long_wavelengths": 1.78, "electronic_permittivity": 3.18, "refractive_index_at_589_nm": 1.83, "refractive_index_at_589_nm_by_polarisation": {"at 40° from a": 1.73, "along b": 1.82, "at 13° from c": 1.94}, "birefringence_at_long_wavelengths": 0.188, "birefringence_at_589_nm": 0.204, "abbe_number": 24, "onset_of_direct_absorption_at_1_per_μm_eV": 4.62, "onset_above_band_gap_eV": 0.19, "onset_of_direct_absorption_at_10_per_μm_eV": 4.66, "direct_absorption_at_589_nm_per_μm": 0, "efficiency_of_an_ideal_solar_cell_0.5_μm_thick_by_direct_absorption_percent": 0.0}, "ground_state": {"method": "r²SCAN+rVV10", "program": "dft", "energy_above_hull_meV_per_atom": 204, "magnetic_order": "none"}, "notes_on_the_results": {"notes": ["Every transition is moved up by 0.92 eV, which makes the least direct gap 4.62 eV, as in HSE06. The band gap in HSE06 is 4.43 eV, and without phonons nothing is absorbed between the two.", "The transition across r²SCAN+rVV10's least direct gap, at the zone-boundary point k = (0, 0.5, 0), is weak: its Kane energy 2|p|²/m is 0.13 eV, as a mean over polarisations. Several states lie at each end, and the Kane energy is summed over those at one end. The first transition at that point whose mean Kane energy is 1 eV or more lies 0.63 eV higher. But absorption is strong just above that gap, so the transition across the least direct gap doesn't describe the edge.", "Some polarisation reaches 1 per μm at 4.62 eV, and at 4.70 eV all of them do, a spread of 0.08 eV. The first polarisation lies at 41° from c and the last at 13° from a, 89° apart.", "Up to 12 eV, the mean ε₂, smoothed by 0.1 eV, has peaks of 8.4 at 5.5 eV, 3.8 at 6.3 eV and 2.5 at 7.5 eV.", "The remaining notes are on the crystal's structure and ground state.", "Its volume ends 6% smaller than in the measured structure from which it began. The calculation leaves out thermal and zero-point expansion."]}, "run_times": {"this_property": ["HSE06 single point with band energies (68 atoms, 12 k-points, bands at 8 k-points): 75 s on 32 vCPUs (Intel Xeon).", "r²SCAN+rVV10 single point with independent-particle optics (68 atoms, 32 k-points, 16-point k-mesh for the optics, 268 bands, k·p interpolation between the k-points): 49 s on 16 vCPUs (AMD EPYC).", "r²SCAN+rVV10 single point with independent-particle optics (68 atoms, 32 k-points, 1 k-point for the optics, 101 empty bands): 39 s on 16 vCPUs (AMD EPYC).", "Together these used 63 vCPU-minutes."]}}